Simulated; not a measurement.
{"formula": "Pb2O3", "space_group": "P2_1/c", "property": "relaxed structure and ground state", "method": {"name": "r²SCAN", "program": "dft", "spin_orbit_shift_from": {"band gap": "r²SCAN+SOC", "formation energy": "r²SCAN+SOC"}, "in_general": "The crystal is relaxed with density functional theory in a plane-wave PAW code, using r²SCAN, a meta-GGA functional, with spin. DFT starts from a learned potential's guess (PET-MAD or PET-OMat) where that lies near the starting structure, and from the starting structure too where the guess goes far. A few collinear magnetic orders are tried wherever a moment survives, and the relaxation keeps the starting symmetry unless such an order lowers it. All this is at 0 K, for perfectly ordered crystals, without zero-point energy, spin–orbit coupling, a Hubbard U or long-range dispersion forces."}, "values": {"volume_Å3_per_atom": 15.63, "density_g_per_cm3": 9.82, "formation_energy_eV_per_atom": -1.097, "cohesive_energy_eV_per_atom": 3.93, "band_gap_eV": 1.41, "least_direct_gap_eV": 1.53, "formation_energy_with_spin_orbit_eV_per_atom": -0.989, "band_gap_with_spin_orbit_eV": 1.39, "magnetic_order": "none"}, "structure": {"cell": {"a": 7.601, "b": 5.673, "c": 7.879, "beta": 113.02}, "sites": [["Pb", "4e", 0.0871, 0.2457, 0.1165], ["Pb", "4e", 0.3876, 0.7423, 0.8499], ["O", "4e", 0.0629, 0.0697, 0.3584], ["O", "4e", 0.1907, 0.5899, 0.551], ["O", "4e", 0.3677, 0.1272, 0.7621]], "relaxed_in": "r²SCAN", "starting_structure": "a calculated one from the Materials Project", "before_relaxation": {"space_group": "P2_1/c", "cell": {"a": 7.601, "b": 5.681, "c": 7.851, "beta": 112.93}, "sites": [["Pb", "4e", 0.0886, 0.2456, 0.1171], ["Pb", "4e", 0.3877, 0.7417, 0.8539], ["O", "4e", 0.0663, 0.0675, 0.3596], ["O", "4e", 0.1906, 0.5912, 0.5504], ["O", "4e", 0.3687, 0.1269, 0.7651]]}}, "notes_on_the_results": {"notes": ["Relaxed Pb₂O₃: space group P2_1/c, 20 atoms in the primitive cell, 15.63 Å³ per atom, 9.82 g/cm³", "Neighbours: Pb1 has 6 O at 2.11 to 2.23 Å [PbO₆ octahedron, angles 80 to 97°]. Pb2 has 6 O (3 at 2.28 to 2.44 and 3 at 2.74 to 3.06 Å) [1 more O at 3.34 Å]. O1 has 3 Pb (1 at 2.21, 1 at 2.22 and 1 at 2.23 Å). O2 has 4 Pb (3 at 2.19 to 2.40 and 1 at 2.74 Å). O3 has 4 Pb (3 at 2.11 to 2.44 and 1 at 2.98 Å). The shortest Pb–Pb distance is 3.32 Å.", "Formation energy: −1.097 eV per atom, from fcc Pb (space group Fm-3m) and O₂ molecules.", "Magnetism: no moments survive from a start with parallel spins.", "Band gap (r²SCAN): 1.41 eV, indirect, from a point near k = (0.06, 0.19, −0.06) to the zone-boundary point k = (0.5, 0, 0). The least direct gap is 1.53 eV, at the zone-boundary point k = (0.5, 0, 0). Here k is in the reciprocal axes of the conventional cell.", "Band gap in r²SCAN, with spin–orbit coupling: 1.39 eV, against 1.41 eV without it. With it the least direct gap is 1.51 eV.", "In r²SCAN the coupling raises the formation energy by 0.108 eV per atom, to −0.989."]}, "run_times": {"this_calculation": ["r²SCAN single point, 2 runs (20 atoms): 5 s (24 k-points) and 14 s (36 k-points, spin-polarised) on 4 vCPUs (AMD EPYC).", "r²SCAN single point (20 atoms, 120 k-points): 12 s on 16 vCPUs (AMD EPYC).", "r²SCAN relaxation (20 atoms, 36 k-points, 7 steps): 8 s on 16 vCPUs (AMD EPYC).", "r²SCAN single point with band energies, 2 runs (20 atoms, 36 k-points): 8 s (bands at 33 k-points) and 11 s (bands at 94 k-points) on 16 vCPUs (AMD EPYC).", "r²SCAN+SOC single point with band energies (20 atoms, 24 k-points, bands at 14 k-points): 15 s on 16 vCPUs (AMD EPYC).", "Together these used 16 vCPU-minutes."]}}